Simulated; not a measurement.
{"formula": "HgCdSeS", "space_group": "R3m", "property": "orbital make-up of the electronic states", "method": {"name": "r²SCAN+rVV10, with Löwdin's projections of the states", "program": "our DFT code", "known_error": "In our tests on 61 crystals, our DFT code and VASP agreed within 0.05 eV on a centre and 1 point on a share nine times in ten, but another choice of orbitals often changes a share by 10 to 60% of itself, and typically moves a centre by 0.1 eV, or by 0.3 for an early metal's d and 0.7 for a metal's p."}, "notes": ["Our DFT code projects the states on free atoms' orbitals, made orthogonal by Löwdin's method, and our own script averages over energy, so counts and shares are approximate.", "A shell's centre is the mean energy of the middle 80% of its filled states, over all its element's atoms, and its marks are the means around their 10% and 90% points. Its count includes its share of the bonds, so a formally empty shell has one too.", "In our tests against measurement (in arXiv:1505.05245 and arXiv:2007.11150), r²SCAN put the d states of Zn and Cd 1.6 to 3.2 eV too high.", "Energies are from the valence-band top, and states are counted down to −17 eV. A shell may have gaps between its marks, so its centre is a mean and needn't be a level. Weight in a distant band can pull a mark far out, and the centre too.", "The shares of the highest filled and the lowest empty state are means over any states that are degenerate with them. Those within 0.3 eV can differ, since a flatter band nearby can outweigh that state.", "These states are calculated without spin–orbit coupling, which would split Hg 5d and Se 4p, and could mix or swap the make-up of the band edges.", "The remaining notes are on the crystal's structure and ground state.", "The ground state's two gaps alone don't show whether spin–orbit coupling has inverted the bands."], "caution": "Some of these results are doubtful; see the notes after them.", "structure": {"cell": {"a": 4.239, "c": 20.782}, "sites": [["Hg", "3a", 0, 0, 0], ["Cd", "3a", 0, 0, 0.4917], ["Se", "3a", 0, 0, 0.6192], ["S", "3a", 0, 0, 0.1227]], "relaxed_in": "r²SCAN+rVV10", "starting_structure": "a calculated one from the Alexandria database"}, "values": {"filled_shells": {"Hg 5d": {"electrons_per_atom": 10.0, "centre_eV": -6.53, "lower_mark_eV": -6.9, "upper_mark_eV": -5.1}, "Cd 4d": {"electrons_per_atom": 10.0, "centre_eV": -8.26, "lower_mark_eV": -8.5, "upper_mark_eV": -7.8}, "Se 4p": {"electrons_per_atom": 5.0, "centre_eV": -2.38, "lower_mark_eV": -6.0, "upper_mark_eV": -0.7}, "S 3p": {"electrons_per_atom": 5.2, "centre_eV": -2.73, "lower_mark_eV": -5.8, "upper_mark_eV": -1.2}}, "shares_within_0.3_eV_of_the_valence_band_top_percent": {"Se 4p": 76, "S 3p": 11, "Hg 5d": 10, "Cd 4d": 1, "the rest": 3}, "shares_within_0.3_eV_of_the_conduction_band_bottom_percent": {"Se 4p": 12, "S 3p": 6, "Hg 5d": 1, "the rest": 80}, "shares_of_the_highest_filled_state_percent": {"Se 4p": 76, "S 3p": 11, "Hg 5d": 10, "Cd 4d": 1, "the rest": 1}, "shares_of_the_lowest_empty_state_percent": {"Se 4p": 4, "the rest": 96}}, "ground_state": {"method": "r²SCAN+rVV10", "program": "our DFT code", "energy_above_hull_meV_per_atom": 37, "magnetic_order": "none"}, "notes_on_the_results": {"notes": ["At the conduction-band bottom the band is so light that few k-points lie near it, so the shares within 0.3 eV of it may be off by 10 points.", "The rest of the states lies in shells that aren't named, such as most elements' outer s, or in no orbital, as between the atoms. At the conduction-band bottom it is so large that the named shells are a poor description. Most metals' empty p shells aren't projected on, so their neighbours' counts and shares take in part of that weight.", "The remaining notes are on the crystal's structure and ground state.", "In r²SCAN+rVV10, a gap as narrow as this crystal's is often half the real one, or less."]}, "run_times": {"this_property": ["Our DFT code, r²SCAN+rVV10 single point with density of states (4 atoms, 8×8×8 k-mesh, 15×15×15 k-mesh for the density of states): 17 s on 16 vCPUs (AMD EPYC)."]}}